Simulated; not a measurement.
{"material": "amorphous SiO₂/largely crystalline HfO₂ with an oxide layer of 75% Sr and 25% Lu", "family": "dipole layers between amorphous silica and largely crystalline hafnia", "design": {"dopant": "Sr", "codopant": "Lu", "share": 25}, "added_cations_1e14_per_cm2": {"Lu": 1.81, "Sr": 5.44}, "method": "Learned potentials made this structure. NEP89 quenched the two films, and PET-MAD relaxed them, and then, with every mass set to 25 u, melted the middle of the stack at 5000 K, held it at 3200 K for 4.5 ps, cooled it to 1400 K in 9 ps and then to 100 K, and relaxed it. r²SCAN at 500 eV (PAW, Γ point, dipole correction) then relaxed it for up to 12 steps, towards 0.12 eV/Å. Atoms tagged 0 stayed where the potentials put them, and those tagged 2 moved as one body. The undoped stacks' and crystalline oxides' values were calculated beforehand in the DFT code, with the same PAW files. A threshold shift is the vacuum step of a blank, which is the same stack with a layer of HfO₂, less this stack's.", "check_against_measurements": "This method missed its check: for six elements, differences between mean shifts were 0.32 V off, where 0.25 was allowed and predicting no change gives 0.44. That supports a large change's direction, and not its size. The other quantities are unchecked. No measured shift was compared for Lu. Measured with Sr alone, in other stacks: the most negative of five caps of unknown dose (Kirsch et al., Applied Physics Letters, 2008), whose shifts were 0.25 to 0.6 V in size (Sivasubramani et al., VLSI Symposium 2007).", "limits": "There is no silicon channel, gate metal or fixed charge, and the layer was put at the interface by hand. The potentials have no explicit long-range electrostatics. PET-MAD's energies favour large dipoles more than r²SCAN's do, so it probably exaggerates differences between layers. The slab's free faces can set its gap. The melt's height is fixed by an assumed volume for each oxide, which the added thickness mostly repeats.", "note": "This is one small glass. Its step scatters from glass to glass by 0.6 to 1.2 V, depending on the layer, so only the mean of many is a prediction. A state's shares are as the DFT code divides it among the atoms, and another division would give other shares.", "zero_of_the_shifts": "The blank only adds HfO₂ to HfO₂, which should shift nothing, yet its vacuum step lies 0.26 ± 0.05 V from that of the stack with no layer, for an unknown cause. So the zero of these shifts is unsure by about that much, and those from the blank were mostly more negative than the measured ones.", "threshold_shift_of_all_cells_V": {"mean": -1.041, "standard_error": 0.085, "cells": 128, "mean_from_the_stack_with_no_layer": -0.776}, "r2SCAN": {"vacuum_step_hafnia_less_silica_eV": -0.021, "slab_gap_eV": 3.783, "highest_filled_state_shares": {"Si": 0.0, "O": 0.95, "Hf": 0.04, "Sr": 0.01, "Lu": 0.0}, "lowest_empty_state_shares": {"Si": 0.01, "O": 0.42, "Hf": 0.48, "Sr": 0.09, "Lu": 0.0}, "threshold_shift_V": -1.832, "largest_force_left_eV_per_angstrom": 0.075, "dopants": {"Lu": {"effective_coordination_number": 5.3, "oxygen_bond_angstrom": 2.21, "share_of_its_oxygens_on_Si": 0.64, "share_of_its_oxygens_on_Hf": 0.45}, "Sr": {"effective_coordination_number": 5.16, "oxygen_bond_angstrom": 2.531, "share_of_its_oxygens_on_Si": 0.61, "share_of_its_oxygens_on_Hf": 0.5}}, "Si_O_Si_bridges": 39, "oxygens_on_one_Si": 18, "O_O_bonds": 0}, "structure_from_the_learned_potentials": {"cell_angstrom": [10.5, 10.5, 29.0], "elements": "Si Si Si O O O O O Si O O O O O O O O O Si O Si O O O Si O O O O O Si O Si O O Si Si O Si Si Si O O O Si O O O Si O O Si O Si Si O O O O O O O O Si O O O Si Si O Si Si Hf O O Hf Hf O Hf O O O O O O Hf O Hf O Hf Hf O O Hf Hf O O O O Hf O O Hf O O O O Hf Hf Hf O Hf O O O O O Hf O O O O O Hf O Hf Hf O Hf O O O Hf O Hf O O O O O Hf O O O O Sr O Lu Sr Sr O O Sr O O Lu Sr O O Sr O", "tags": "10100011001001011011010010101011010110001111011001101101000110010101100012212221222112122222121212221112112111221111212111212122111122222121112111111111111111111", "positions_angstrom": [[5.756, 0.174, 11.93], [5.356, 6.507, 5.964], [5.474, 1.69, 9.322], [4.18, 5.397, 5.803], [1.628, 4.806, 5.731], [1.114, 8.47, 7.898], [4.984, 2.851, 10.327], [8.602, 10.453, 14.173], [8.049, 5.33, 6.175], [6.78, 2.412, 8.628], [9.131, 0.194, 11.605], [6.089, 2.103, 6.111], [2.906, 4.525, 8.027], [8.485, 5.665, 17.38], [0.042, 10.028, 6.099], [10.459, 4.082, 11.959], [2.715, 4.614, 14.542], [6.75, 5.894, 5.37], [2.732, 5.624, 9.212], [6.914, 9.499, 12.147], [1.043, 8.726, 6.305], [5.352, 7.903, 9.944], [2.514, 9.02, 5.746], [9.442, 9.755, 8.432], [0.986, 2.096, 9.386], [4.476, 9.098, 7.65], [7.133, 5.076, 12.144], [7.927, 3.803, 6.684], [9.593, 6.03, 19.803], [8.487, 1.21, 6.881], [0.108, 4.615, 10.507], [2.497, 2.617, 9.783], [0.017, 8.71, 9.055], [0.091, 3.408, 9.406], [3.513, 2.834, 6.09], [3.544, 3.414, 10.767], [1.746, 5.912, 14.855], [0.571, 7.324, 5.645], [4.574, 1.642, 6.463], [4.758, 7.742, 8.484], [8.404, 9.722, 12.749], [0.228, 5.31, 15.108], [5.778, 0.438, 10.279], [6.375, 1.487, 12.661], [0.358, 5.767, 6.084], [1.274, 5.697, 9.997], [0.667, 9.132, 10.463], [5.62, 6.753, 7.546], [9.351, 6.058, 8.61], [4.128, 2.257, 14.683], [9.097, 5.186, 9.943], [4.083, 9.208, 6.069], [5.289, 4.32, 13.868], [5.505, 4.53, 17.471], [9.804, 0.37, 7.303], [9.538, 7.476, 9.357], [4.896, 7.964, 5.344], [0.142, 5.61, 7.705], [4.504, 1.344, 8.068], [0.73, 1.172, 10.659], [3.624, 5.027, 10.444], [0.369, 1.413, 8.007], [4.37, 0.25, 5.645], [3.785, 3.6, 13.884], [9.456, 5.36, 5.349], [1.662, 6.958, 13.596], [3.315, 7.041, 8.65], [6.301, 5.568, 13.413], [0.243, 10.377, 11.455], [8.207, 6.273, 7.496], [3.06, 4.377, 6.403], [7.349, 2.369, 7.092], [9.026, 4.49, 15.607], [9.873, 5.063, 23.599], [6.376, 7.87, 23.655], [7.719, 9.695, 19.642], [1.126, 9.021, 23.224], [9.875, 10.313, 23.6], [8.123, 3.771, 23.228], [7.832, 8.383, 17.869], [1.125, 7.551, 21.833], [1.123, 5.027, 21.641], [2.873, 5.064, 23.595], [1.958, 9.494, 15.293], [6.575, 8.815, 15.481], [2.875, 1.188, 22.125], [10.157, 0.821, 19.932], [8.126, 9.02, 23.228], [6.371, 2.621, 23.656], [6.374, 1.184, 22.13], [1.124, 3.771, 23.223], [8.122, 2.3, 21.842], [6.38, 0.966, 19.879], [2.875, 6.437, 22.125], [10.217, 1.559, 17.984], [4.633, 10.277, 21.643], [0.99, 7.765, 18.383], [2.875, 7.874, 23.651], [4.63, 5.028, 21.643], [4.625, 3.771, 23.226], [1.32, 10.356, 18.027], [6.385, 3.57, 16.489], [0.934, 9.525, 19.743], [8.125, 7.55, 21.839], [4.077, 9.17, 17.498], [9.536, 8.708, 19.741], [8.124, 5.024, 21.645], [7.972, 4.835, 19.56], [9.595, 7.292, 18.243], [2.221, 8.69, 17.021], [4.627, 7.552, 21.837], [9.872, 1.185, 22.128], [2.924, 8.926, 19.872], [6.764, 1.009, 16.145], [6.619, 6.219, 20.028], [9.29, 7.995, 15.924], [8.124, 10.275, 21.646], [7.207, 7.158, 16.219], [6.374, 5.061, 23.602], [8.186, 0.42, 18.107], [5.505, 6.901, 13.091], [1.463, 2.544, 17.841], [1.123, 10.276, 21.641], [8.189, 9.987, 16.196], [9.878, 7.873, 23.651], [4.391, 10.239, 19.372], [4.628, 9.021, 23.226], [1.122, 2.3, 21.834], [3.202, 2.618, 18.543], [9.136, 8.294, 12.741], [5.911, 8.943, 19.637], [6.13, 3.904, 18.873], [6.376, 6.435, 22.129], [4.625, 2.302, 21.836], [9.874, 6.436, 22.127], [6.375, 10.311, 23.604], [2.876, 10.314, 23.594], [4.419, 10.077, 12.552], [2.872, 2.623, 23.649], [8.497, 2.936, 18.818], [6.807, 1.997, 18.078], [3.052, 1.272, 20.028], [9.875, 2.623, 23.653], [4.625, 1.4, 17.909], [0.837, 10.192, 12.913], [4.581, 7.013, 19.122], [8.422, 3.2, 14.163], [0.299, 8.49, 14.225], [3.649, 7.826, 12.002], [8.181, 3.048, 11.628], [5.722, 6.104, 17.144], [9.711, 2.958, 16.511], [7.363, 7.236, 11.101], [3.29, 3.262, 12.348], [3.92, 4.34, 17.737], [6.458, 2.437, 14.592], [0.081, 1.689, 14.447], [9.98, 0.374, 16.33], [7.354, 5.761, 14.729], [4.451, 10.299, 15.16], [2.206, 6.804, 16.135]]}, "structure_after_r2SCAN": {"cell_angstrom": [10.5, 10.5, 29.0], "elements": "Si Si Si O O O O O Si O O O O O O O O O Si O Si O O O Si O O O O O Si O Si O O Si Si O Si Si Si O O O Si O O O Si O O Si O Si Si O O O O O O O O Si O O O Si Si O Si Si Hf O O Hf Hf O Hf O O O O O O Hf O Hf O Hf Hf O O Hf Hf O O O O Hf O O Hf O O O O Hf Hf Hf O Hf O O O O O Hf O O O O O Hf O Hf Hf O Hf O O O Hf O Hf O O O O O Hf O O O O Sr O Lu Sr Sr O O Sr O O Lu Sr O O Sr O", "tags": "10100011001001011011010010101011010110001111011001101101000110010101100012212221222112122222121212221112112111221111212111212122111122222121112111111111111111111", "positions_angstrom": [[5.757, 0.062, 11.838], [5.356, 6.507, 5.964], [5.482, 1.667, 9.312], [4.18, 5.397, 5.803], [1.628, 4.806, 5.731], [1.114, 8.47, 7.898], [4.977, 2.809, 10.324], [8.521, 10.31, 14.088], [8.049, 5.33, 6.175], [6.78, 2.412, 8.628], [9.132, 0.121, 11.547], [6.089, 2.103, 6.111], [2.906, 4.525, 8.027], [8.412, 5.466, 17.233], [0.042, 10.028, 6.099], [10.462, 4.11, 11.974], [2.741, 4.477, 14.503], [6.75, 5.894, 5.37], [2.735, 5.619, 9.212], [6.913, 9.384, 12.021], [1.043, 8.726, 6.305], [5.348, 7.885, 9.94], [2.514, 9.02, 5.746], [9.442, 9.755, 8.432], [0.978, 2.082, 9.392], [4.476, 9.098, 7.65], [7.129, 4.93, 12.034], [7.927, 3.803, 6.684], [9.496, 5.796, 19.693], [8.487, 1.21, 6.881], [0.106, 4.623, 10.518], [2.5, 2.584, 9.717], [0.017, 8.71, 9.055], [0.082, 3.395, 9.435], [3.513, 2.834, 6.09], [3.529, 3.368, 10.725], [1.804, 5.794, 14.794], [0.571, 7.324, 5.645], [4.574, 1.642, 6.463], [4.758, 7.742, 8.484], [8.388, 9.611, 12.652], [0.266, 5.251, 15.047], [5.776, 0.372, 10.2], [6.384, 1.368, 12.562], [0.358, 5.767, 6.084], [1.276, 5.694, 9.99], [0.714, 9.13, 10.432], [5.62, 6.753, 7.546], [9.351, 6.058, 8.61], [4.098, 2.083, 14.554], [9.099, 5.181, 9.931], [4.083, 9.208, 6.069], [5.274, 4.141, 13.726], [5.36, 4.321, 17.418], [9.804, 0.37, 7.303], [9.543, 7.474, 9.35], [4.896, 7.964, 5.344], [0.142, 5.61, 7.705], [4.504, 1.344, 8.068], [0.72, 1.174, 10.682], [3.625, 4.989, 10.427], [0.369, 1.413, 8.007], [4.37, 0.25, 5.645], [3.767, 3.45, 13.802], [9.456, 5.36, 5.349], [1.714, 6.836, 13.528], [3.315, 7.041, 8.65], [6.286, 5.392, 13.304], [0.25, 10.343, 11.436], [8.207, 6.273, 7.496], [3.06, 4.377, 6.403], [7.349, 2.369, 7.092], [9.058, 4.39, 15.475], [9.748, 4.793, 23.475], [6.252, 7.6, 23.531], [7.615, 9.462, 19.515], [1.002, 8.751, 23.1], [9.75, 10.042, 23.476], [7.999, 3.5, 23.104], [7.732, 8.151, 17.753], [1.0, 7.281, 21.709], [0.998, 4.756, 21.517], [2.749, 4.793, 23.471], [1.886, 9.332, 15.223], [6.491, 8.609, 15.363], [2.75, 0.917, 22.001], [10.016, 0.592, 19.819], [8.002, 8.75, 23.104], [6.247, 2.35, 23.532], [6.249, 0.914, 22.006], [1.0, 3.501, 23.099], [7.998, 2.029, 21.718], [6.253, 0.727, 19.76], [2.751, 6.167, 22.001], [10.073, 1.412, 17.905], [4.508, 10.006, 21.518], [0.875, 7.572, 18.221], [2.751, 7.603, 23.526], [4.505, 4.757, 21.519], [4.5, 3.5, 23.102], [1.21, 10.179, 17.909], [6.139, 3.329, 16.4], [0.815, 9.32, 19.606], [8.001, 7.28, 21.715], [4.035, 9.046, 17.371], [9.431, 8.481, 19.627], [7.999, 4.753, 21.521], [7.875, 4.604, 19.449], [9.5, 7.069, 18.148], [2.172, 8.545, 16.954], [4.503, 7.281, 21.713], [9.748, 0.914, 22.004], [2.811, 8.692, 19.67], [6.658, 0.804, 16.029], [6.506, 5.972, 19.895], [9.211, 7.85, 15.791], [7.999, 10.004, 21.522], [7.087, 6.954, 16.127], [6.249, 4.791, 23.478], [8.051, 0.201, 17.989], [5.502, 6.736, 12.993], [1.349, 2.361, 17.789], [0.998, 10.006, 21.517], [8.111, 9.78, 16.091], [9.753, 7.602, 23.527], [4.306, 10.031, 19.251], [4.504, 8.751, 23.102], [0.998, 2.03, 21.71], [3.073, 2.422, 18.507], [9.14, 8.191, 12.616], [5.806, 8.709, 19.519], [6.052, 3.673, 18.779], [6.251, 6.164, 22.005], [4.501, 2.031, 21.712], [9.749, 6.165, 22.003], [6.25, 10.041, 23.48], [2.751, 10.043, 23.47], [4.42, 9.969, 12.462], [2.748, 2.353, 23.525], [8.397, 2.706, 18.67], [6.66, 1.773, 17.96], [2.902, 1.007, 19.916], [9.75, 2.352, 23.529], [4.501, 1.238, 17.829], [0.806, 10.102, 12.896], [4.452, 6.787, 19.006], [8.414, 3.049, 14.078], [0.261, 8.309, 14.153], [3.645, 7.725, 11.968], [8.241, 2.932, 11.605], [5.616, 5.883, 17.04], [9.705, 2.876, 16.411], [7.339, 7.109, 11.061], [3.208, 3.171, 12.279], [3.79, 4.202, 17.809], [6.45, 2.273, 14.508], [0.069, 1.528, 14.441], [9.86, 0.248, 16.251], [7.314, 5.57, 14.627], [4.407, 10.145, 15.077], [2.301, 6.665, 16.066]]}, "run_times": ["melt and quench of 2 cells with the learned potential PET-MAD, 64 runs (161 atoms): 2,335 to 5,266 s each on 4 vCPUs (AMD EPYC, Intel Xeon).", "r²SCAN relaxation, 128 runs (161 atoms): 110 to 1,275 s each on 16 vCPUs (AMD EPYC, Intel Xeon).", "HSE06 single point, 4 runs (161 atoms): 382 to 676 s each on 16 vCPUs (AMD EPYC)."]}